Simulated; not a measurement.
{"formula": "SrNiRhGa2", "space_group": "I-4m2", "property": "plasma frequency and Fermi velocity", "method": {"name": "r²SCAN", "program": "The DFT code and BoltzTraP2 26.3.1", "known_error": "In our tests on 28 metals, its plasma frequencies missed the measured ones by 13% in the median and were mostly too high, most of all in the magnets Fe and FeSn, at 1.7 and 2.6 times the measured."}, "notes": ["BoltzTraP2 interpolated the bands from 525 irreducible k-points. The sums over the Fermi surface are at 300 K, without spin–orbit coupling. The plasma frequency is Drude's, unscreened. All electrons are taken to have one mean free path λ, which isn't calculated. Correlations that make electrons heavier are left out."], "values": {"plasma_frequency_eV": 4.17, "rms_fermi_velocity_1e5_m_per_s": 6.41, "resistivity_times_mean_free_path_1e-16_ohm_m2": 19.1, "lowest_plasma_frequency_eV": 3.62, "highest_plasma_frequency_eV": 5.1, "resistivity_times_mean_free_path_along_best_axis_1e-16_ohm_m2": 13.6, "resistivity_times_mean_free_path_along_worst_axis_1e-16_ohm_m2": 23.8}, "structure": {"cell": {"a": 4.152, "c": 10.814}, "sites": [["Sr", "2a", 0, 0, 0], ["Ni", "2c", 0, 0.5, 0.25], ["Rh", "2d", 0, 0.5, 0.75], ["Ga", "4e", 0, 0, 0.3648]], "relaxed_in": "r²SCAN", "starting_structure": "a calculated one from the Alexandria database"}, "ground_state": {"method": "r²SCAN", "program": "dft", "energy_above_hull_meV_per_atom": 36, "magnetic_order": "none"}, "notes_on_the_results": {"notes": ["The plasma frequency is 3.62 eV in the ab plane and 5.10 along c, with a root mean square of 4.17. On their own k-mesh, these sums have 0.30 states per eV and atom at the Fermi level.", "The resistivity times λ is 23.8 × 10⁻¹⁶ Ω m² in the ab plane and 13.6 along c, with a harmonic mean of 19.1."]}, "run_times": {"this_property": ["r²SCAN single point with band energies, 4 runs (5 atoms, 512 k-points): from 16 s (bands at 89 k-points) to 29 s (bands at 320 k-points) on 4 vCPUs (AMD EPYC), summing to 93 s.", "r²SCAN single point with band energies (5 atoms, 512 k-points, bands at 525 k-points): 12 s on 16 vCPUs (AMD EPYC).", "BoltzTraP2, band interpolation and Boltzmann transport, 3 runs (5 atoms, 5 bands): from 7 s (89 irreducible k-points) to 11 s (525 irreducible k-points) on 4 vCPUs (AMD EPYC), summing to 25 s.", "Together these used 11 vCPU-minutes."]}}